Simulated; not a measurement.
{"formula": "Fe5V14O32", "space_group": "P1", "property": "orbital make-up of the electronic states", "method": {"name": "r²SCAN+U (U = 2.5 eV on Fe and 1 eV on V), with Löwdin's projections of the states", "program": "our DFT code", "known_error": "In our tests on eleven compounds of Cr to Ni, VASP's U, which acts on other orbitals than our DFT code's, gave the d states 1 to 9 points more of the valence edge, in one made the lowest empty state another band's, and moved the d states' centre up by up to 0.4 eV and the anion's p down by up to 0.6 in the five where those were compared, while another choice of orbitals often changes a share by 10 to 60% of itself."}, "notes": ["Our DFT code projects the states on free atoms' orbitals, made orthogonal by Löwdin's method, and our own script averages over energy, so counts and shares are approximate.", "A shell's centre is the mean energy of the middle 80% of its filled states, over all its element's atoms, and its marks are the means around their 10% and 90% points. Its count includes its share of the bonds, so a formally empty shell has one too.", "What a shell has below the lowest energy that is counted, as in the 2s bands of N, O and F, is left out, so its count can be short.", "Energies are from the Fermi level, and states are counted down to −12 eV. A shell may have gaps between its marks, so its centre is a mean and needn't be a level. Weight in a distant band can pull a mark far out, and the centre too.", "The U lowers the filled states of the shell that it acts on and raises the empty ones, so these figures depend on its size.", "Densities of states are of both spins, and are converged to about 5%, except beside narrow peaks and in dips. Those at the Fermi level are averaged over about 0.1 eV, so beside a steep edge they take in its tail.", "The rest of the states lies in shells that aren't named, such as most elements' outer s, or in no orbital, as between the atoms. Most metals' empty p shells aren't projected on, so their neighbours' counts and shares take in part of that weight.", "The remaining notes are on the crystal's structure and ground state.", "r²SCAN+U can choose the wrong magnetic order, or give one to a crystal that really has none."], "caution": "The crystal's structure or ground state is in some doubt; see the notes after the results.", "structure": {"cell": {"a": 5.816, "b": 5.873, "c": 18.499, "alpha": 90.33, "beta": 89.88, "gamma": 119.47}, "sites": [["Fe", "1a", 0, 0, 0], ["Fe", "1a", 0.0062, 1.0012, 0.3027], ["Fe", "1a", 0.678, 0.3373, 0.05], ["Fe", "1a", 0.6754, 0.3377, 0.2514], ["Fe", "1a", 0.9984, 0.9849, 0.7905], ["V", "1a", 0.0187, 1.0058, 0.5019], ["V", "1a", 0.0149, 0.5011, 0.8814], ["V", "1a", 0.0274, 0.5085, 0.3911], ["V", "1a", 0.1678, 0.3481, 0.6456], ["V", "1a", 0.1793, 0.8323, 0.1352], ["V", "1a", 0.176, 0.3462, 0.1415], ["V", "1a", 0.4926, 0.4969, 0.8901], ["V", "1a", 0.5108, 0.9925, 0.3905], ["V", "1a", 0.4901, 0.9842, 0.8913], ["V", "1a", 0.5075, 0.5106, 0.3898], ["V", "1a", 0.6541, 0.2987, 0.7419], ["V", "1a", 0.6515, 0.8171, 0.6309], ["V", "1a", 0.6626, 0.8348, 0.1421], ["V", "1a", 0.6668, 0.3419, 0.5527], ["O", "1a", 0.0115, 0.001, 0.192], ["O", "1a", 0.0096, 0.4863, 0.1897], ["O", "1a", 0.1607, 0.333, 0.4396], ["O", "1a", 0.1784, 0.8421, 0.4375], ["O", "1a", 0.1883, 0.8475, 0.9391], ["O", "1a", 0.1922, 0.3359, 0.9391], ["O", "1a", 0.2996, 0.1518, 0.0744], ["O", "1a", 0.3074, 0.196, 0.5659], ["O", "1a", 0.3407, 0.6786, 0.3338], ["O", "1a", 0.3466, 0.6601, 0.0846], ["O", "1a", 0.355, 0.6729, 0.8333], ["O", "1a", 0.367, 0.1791, 0.8224], ["O", "1a", 0.3552, 0.6791, 0.5901], ["O", "1a", 0.3867, 0.1897, 0.3263], ["O", "1a", 0.5154, 0.4984, 0.1869], ["O", "1a", 0.5146, 0.4855, 0.6881], ["O", "1a", 0.5252, 1.0019, 0.1907], ["O", "1a", 0.5375, 0.0187, 0.6983], ["O", "1a", 0.6814, 0.3338, 0.9393], ["O", "1a", 0.6789, 0.8341, 0.9361], ["O", "1a", 0.6798, 0.3354, 0.4469], ["O", "1a", 0.6891, 0.8605, 0.4384], ["O", "1a", 0.8179, 0.6258, 0.8212], ["O", "1a", 0.82, 0.174, 0.8234], ["O", "1a", 0.827, 0.7024, 0.5628], ["O", "1a", 0.827, 0.1946, 0.324], ["O", "1a", 0.8277, 0.6276, 0.326], ["O", "1a", 0.8495, 0.1529, 0.5749], ["O", "1a", 0.8569, 0.7116, 0.0734], ["O", "1a", 0.8593, 0.1466, 0.0741], ["O", "1a", 0.9888, 0.0011, 0.6922], ["O", "1a", 0.9885, 0.4545, 0.6951]], "relaxed_in": "r²SCAN+U (U = 2.5 eV on Fe and 1 eV on V)", "starting_structure": "a calculated one from the Materials Project"}, "values": {"filled_shells": {"Fe 3d": {"electrons_per_atom": 5.8, "centre_eV": -5.98, "lower_mark_eV": -8.5, "upper_mark_eV": -1.9}, "V 3d": {"electrons_per_atom": 3.0, "centre_eV": -3.73, "lower_mark_eV": -6.7, "upper_mark_eV": -0.6}, "O 2p": {"electrons_per_atom": 5.0, "centre_eV": -4.81, "lower_mark_eV": -6.8, "upper_mark_eV": -2.8}}, "states_at_the_fermi_level_per_eV_per_atom": 0.13, "mean_states_per_eV_per_atom_in_ranges_from_the_fermi_level": {"−1.5 to 0 eV": 0.27, "−0.3 to 0 eV": 0.18, "0 to 0.3 eV": 0.16, "0 to 1.5 eV": 0.45}, "shares_at_the_fermi_level_percent": {"V 3d": 68, "O 2p": 18, "Fe 3d": 11, "the rest": 2}, "states_at_the_fermi_level_per_eV_per_atom_of_its_element": {"Fe 3d": 0.15, "V 3d": 0.32, "O 2p": 0.036}}, "ground_state": {"method": "r²SCAN+U", "program": "our DFT code", "energy_above_hull_meV_per_atom": 48, "magnetic_order": "ferrimagnetic", "kind_of_order_is_decided_in_this_method": false}, "notes_on_the_results": {"notes": ["Within 1.5 eV of the Fermi level the density of states, per eV and atom and averaged over about 0.1 eV, is highest (0.74) at +1.10 eV. Within 1.5 eV of the Fermi level it is lowest (0.097) at the lower end of that range.", "The remaining notes are on the crystal's structure and ground state.", "The magnetic order is undecided, since the lowest states are too close to rank with confidence.", "The electrons with a U may settle in several states, and this is the lowest that a search found in this cell.", "The crystal comes out as a metal with its U, which suits insulators: a U favours moments, and an order of charges or orbitals that would open a gap can be missed."]}, "run_times": {"this_property": ["Our DFT code, r²SCAN+U single point with density of states (51 atoms, 147 k-points, 676-point k-mesh for the density of states, spin-polarised): 74 min on 32 vCPUs (Intel Xeon)."]}}